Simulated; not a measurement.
{"formula": "SrCu4Al6", "space_group": "P-6m2", "property": "plasma frequency and Fermi velocity", "method": {"name": "r²SCAN", "program": "The DFT code and BoltzTraP2 26.3.1", "known_error": "In our tests on 28 metals, its plasma frequencies missed the measured ones by 13% in the median and were mostly too high, most of all in the magnets Fe and FeSn, at 1.7 and 2.6 times the measured."}, "notes": ["BoltzTraP2 interpolated the bands from 252 irreducible k-points. The sums over the Fermi surface are at 300 K, without spin–orbit coupling. The plasma frequency is Drude's, unscreened. All electrons are taken to have one mean free path λ, which isn't calculated. Correlations that make electrons heavier are left out."], "structure": {"cell": {"a": 7.082, "c": 4.043}, "sites": [["Sr", "1a", 0, 0, 0], ["Cu", "1c", "1/3", "2/3", 0], ["Cu", "3k", 0.7887, 0.2113, 0.5], ["Al", "3j", 0.5346, 0.4654, 0], ["Al", "3k", 0.2035, 0.7965, 0.5]], "relaxed_in": "r²SCAN", "starting_structure": "a calculated one from the Alexandria database"}, "values": {"plasma_frequency_eV": 4.61, "rms_fermi_velocity_1e5_m_per_s": 7.47, "resistivity_times_mean_free_path_1e-16_ohm_m2": 19.3, "lowest_plasma_frequency_eV": 3.92, "highest_plasma_frequency_eV": 5.74, "resistivity_times_mean_free_path_along_best_axis_1e-16_ohm_m2": 12.6, "resistivity_times_mean_free_path_along_worst_axis_1e-16_ohm_m2": 26.4}, "ground_state": {"method": "r²SCAN", "program": "dft", "energy_above_hull_meV_per_atom": 38, "magnetic_order": "none"}, "notes_on_the_results": {"notes": ["The plasma frequency is 3.92 eV in the ab plane and 5.74 along c, with a root mean square of 4.61. On their own k-mesh, these sums have 0.23 states per eV and atom at the Fermi level.", "The resistivity times λ is 26.4 × 10⁻¹⁶ Ω m² in the ab plane and 12.6 along c, with a harmonic mean of 19.3."]}, "run_times": {"this_property": ["r²SCAN single point with band energies (11 atoms, 360 k-points, bands at 56 k-points): 25 s on 4 vCPUs (AMD EPYC).", "r²SCAN single point with band energies, 4 runs (11 atoms, 360 k-points): from 11 s (bands at 252 k-points) to 21 s (bands at 320 k-points) on 16 vCPUs (AMD EPYC), summing to 67 s.", "BoltzTraP2, band interpolation and Boltzmann transport, 3 runs (11 atoms, 6 bands): from 10 s (56 irreducible k-points) to 12 s (252 irreducible k-points) on 4 vCPUs (AMD EPYC), summing to 33 s.", "Together these used 22 vCPU-minutes."]}}